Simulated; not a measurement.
{"formula": "Na3Ac2PuSe6", "space_group": "C2/m", "property": "effective masses", "method": {"name": "r²SCAN+rVV10 without spin–orbit coupling or phonons, as the bare bands' conductivity masses, averaged over each edge's carriers at 300 K", "program": "The DFT code and BoltzTraP2 26.3.1"}, "notes": ["A carrier's mass is the harmonic mean over directions.", "The distance to the next band is the least at one k-point, among the states within 0.1 eV of the edge.", "A density-of-states mass is that of one band with both spins which would hold as many carriers.", "The moments are held in their order, which a real crystal may have lost at 300 K. Another order, even of nearly the same energy, can halve or double a heavy mass.", "Values are capped at 50 mₑ. A heavier mass is only rough, and the interpolation's noise can make it far too light.", "In reality an actinide's 5f bands are much changed by spin–orbit coupling and by correlation, which are left out, so the figures for any edge that is made of them are only a rough guide.", "Coordinates of k are in the reciprocal axes of the conventional cell.", "The remaining notes are on the crystal's structure and ground state.", "A partly filled 5f shell has several states in r²SCAN, and a calculation can end in one that is up to 0.1 eV per atom above the lowest, with another gap and another ranking of the magnetic orders.", "r²SCAN puts the filled 5f levels of plutonium too high and the empty ones too low, so the real gap may be much wider than r²SCAN's.", "With spin–orbit coupling a gap in r²SCAN+rVV10 is usually too narrow, so it needn't be nearer the real one than the gap without.", "r²SCAN+rVV10 can choose the wrong magnetic order, or give one to a crystal that really has none."], "caution": "Some of these results are doubtful; see the notes after them.", "values": {"electron_mass_mₑ": 20, "electron_masses_by_direction_mₑ": {"along b": 10, "at 5° from a": 33, "at 5° from the normal to the ab plane": 45}, "electron_density_of_states_mass_mₑ": 13, "effective_density_of_conduction_states_at_300_K_per_cm3": 1.2e+21, "conduction_bottom_at": "near k = (0.11, 0.72, −0.22)", "distance_to_the_next_conduction_band_of_its_spin_eV": 0.0, "distance_to_the_conduction_bottom_of_the_other_spin_eV": 0.81, "hole_mass_mₑ": "over 50", "hole_masses_by_direction_mₑ": {"at 3° from c": 48, "at 3° from the normal to the bc plane": "over 50", "along b": "over 50"}, "hole_density_of_states_mass_mₑ": 11, "effective_density_of_valence_states_at_300_K_per_cm3": 9.1e+20, "valence_top_at": "zone-boundary point k = (0, 1, 0)", "distance_to_the_next_valence_band_of_its_spin_eV": 0.11, "distance_to_the_valence_top_of_the_other_spin_eV": 1.02}, "structure": {"cell": {"a": 7.641, "b": 13.195, "c": 7.317, "beta": 110.32}, "sites": [["Na", "2a", 0, 0, 0], ["Na", "4g", 0, 0.3345, 0], ["Ac", "4h", 0, 0.1668, 0.5], ["Pu", "2d", 0, 0.5, 0.5], ["Se", "4i", 0.261, 0, 0.7425], ["Se", "8j", 0.2418, 0.3403, 0.7458]], "relaxed_in": "r²SCAN+rVV10", "starting_structure": "a calculated one from the Alexandria database"}, "ground_state": {"method": "r²SCAN+rVV10", "program": "dft", "energy_above_hull_meV_per_atom": 7, "magnetic_order": "ferromagnetic", "kind_of_order_is_decided_in_this_method": false}, "notes_on_the_results": {"notes": ["The conduction band comes within 0.02 eV of its bottom at the zone-boundary point k = (0, 1, 0) too.", "Holes, whose edge lies at the zone-boundary point k = (0, 1, 0): 48.5 mₑ at 3° from c, 120 at 3° from the normal to the bc plane and 330 along b, with a harmonic mean of 93. Their density-of-states mass, that of one band with both spins which would hold as many carriers as all their valleys do, is 11.0 mₑ. At the edge's own wavevector, the next band of its spin lies 0.20 eV lower. Among the states within 0.1 eV of the edge, that vertical distance falls to about 0.11 eV. The other spin's edge lies about 1.02 eV lower.", "HSE06 puts the conduction bottom at zone-boundary point k = (0, 1, 0), so the electrons' masses may differ from these.", "HSE06 puts the valence top at Γ, so the holes' masses may differ from these.", "The gap of these bands, 0.98 eV, is well under HSE06's, 2.56, so their edges may be other states than the real ones, or have other shapes.", "The remaining notes are on the crystal's structure and ground state.", "The ground state's moments on plutonium are the spins alone, without the orbital moments that spin–orbit coupling brings. The real moments on plutonium, and their order, may be quite different, or they may vanish.", "The magnetic order is undecided, since the lowest states are too close to rank with confidence."], "on_the_method": {"known_error": "We have no test on magnets or on bands as narrow as its electrons' and holes', whose masses depend strongly on the functional, and whose real carriers often hop as small polarons."}}, "run_times": {"this_property": ["r²SCAN+rVV10 single point with band energies, 5 runs (12 atoms, 180 k-points, spin-polarised): from 2.5 min (bands at 220 k-points) to 4.4 min (bands at 320 k-points) on 16 vCPUs (Intel Xeon), summing to 17 min.", "BoltzTraP2, band interpolation and Boltzmann transport (12 atoms, 6 bands, 243 irreducible k-points): 4 s on 4 vCPUs (Intel Xeon).", "Together these used 4.6 vCPU-hours."]}}